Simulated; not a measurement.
{"formula": "HgCd3Te4", "space_group": "P-4m2", "property": "effective masses", "method": {"name": "r²SCAN+rVV10 without spin–orbit coupling or phonons, as the bare bands' conductivity masses, averaged over each edge's carriers at 300 K", "program": "The DFT code and BoltzTraP2 26.3.1", "known_error": "In our tests against HSE06 with spin–orbit coupling, r²SCAN's mean masses were 8% off for the electrons of 12 semiconductors and 13% off for the holes of nine, which were mostly too light."}, "notes": ["A carrier's mass is the harmonic mean over directions.", "The distance to the next band is the least at one k-point, among the states within 0.1 eV of the edge.", "Spin–orbit coupling on its heavy atoms can change the masses markedly.", "Spin–orbit coupling splits a degenerate valence top, and can make the holes' density-of-states mass lighter.", "The remaining notes are on the crystal's structure and ground state.", "The ground state's two gaps alone don't show whether spin–orbit coupling has inverted the bands.", "Without spin–orbit coupling, a narrow gap in r²SCAN+rVV10 of a compound of Sb, Te, Hg or Tl can be too wide as well as too narrow.", "With spin–orbit coupling a gap in r²SCAN+rVV10 is usually too narrow, unless the bands are inverted, so it needn't be nearer the real one than the gap without."], "structure": {"cell": {"a": 4.612, "c": 13.029}, "sites": [["Hg", "1a", 0, 0, 0], ["Cd", "1d", 0, 0, 0.5], ["Cd", "2f", 0.5, 0.5, 0.2501], ["Te", "2g", 0, 0.5, 0.1256], ["Te", "2g", 0, 0.5, 0.625]], "relaxed_in": "r²SCAN+rVV10", "starting_structure": "a calculated one from the Alexandria database"}, "values": {"electron_mass_mₑ": 0.072, "electron_masses_by_direction_mₑ": {"in the ab plane": 0.071, "along c": 0.073}, "electron_density_of_states_mass_mₑ": 0.066, "effective_density_of_conduction_states_at_300_K_per_cm3": 4.2e+17, "conduction_bottom_at": "Γ", "distance_to_the_next_conduction_band_eV": 1.77, "hole_mass_mₑ": 0.56, "hole_masses_by_direction_mₑ": {"in the ab plane": 0.55, "along c": 0.59}, "hole_density_of_states_mass_mₑ": 1.4, "effective_density_of_valence_states_at_300_K_per_cm3": 4.4e+19, "valence_top_at": "Γ", "distance_to_the_next_valence_band_eV": 0.0}, "ground_state": {"method": "r²SCAN+rVV10", "program": "dft", "energy_above_hull_meV_per_atom": 3, "magnetic_order": "none"}, "notes_on_the_results": {"notes": ["Two bands meet at the valence top."]}, "run_times": {"this_property": ["r²SCAN+rVV10 single point with band energies, 2 runs (8 atoms, 100 k-points): 21 s (bands at 1 k-point) and 38 s (bands at 30 k-points) on 4 vCPUs (Intel Xeon).", "r²SCAN+rVV10 single point with band energies, 5 runs (8 atoms, 100 k-points): from 11 s (bands at 96 k-points) to 54 s (bands at 320 k-points) on 16 vCPUs, summing to 2.7 min.", "BoltzTraP2, band interpolation and Boltzmann transport (8 atoms, 4 bands, 564 irreducible k-points): 13 s on 4 vCPUs (AMD EPYC).", "Together these used 48 vCPU-minutes."]}}